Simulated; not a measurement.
{"formula": "La2GaSn", "space_group": "Amm2", "property": "magnetic moments under pressure", "method": {"name": "r²SCAN, from cells of slightly less and more volume with the shape and atoms relaxed, at 0 K", "program": "dft", "known_error": "In our tests of r²SCAN on three strongly magnetic metals, the net moment's fall with pressure was within 12% of the measured one in two of them, but three times too small in YFe₂, and in 29 crystals whose d ln m/d ln V was 1 or more, another meta-GGA found no magnetic order in half, and typically differed by a factor of two in the rest."}, "notes": ["The values leave out spin–orbit coupling.", "The remaining notes are on the crystal's structure and ground state.", "r²SCAN can give a metal moments that are too large, or that the real one lacks, and can choose the wrong order."], "caution": "The crystal's structure or ground state is in some doubt; see the notes after the results.", "structure": {"cell": {"a": 4.358, "b": 4.716, "c": 11.815}, "sites": [["La", "2a", 0, 0, 0], ["La", "2b", 0.5, 0, 0.2829], ["Ga", "2a", 0, 0, 0.7219], ["Sn", "2b", 0.5, 0, 0.5725]], "relaxed_in": "r²SCAN", "starting_structure": "a calculated one, made by putting other elements into a structure from the Materials Project or the Crystallography Open Database and relaxing it with the learned potential PET-OMat"}, "values": {"log_moment_slope_with_log_volume": 0.07, "hydrostatic_bulk_modulus_GPa": 57.1}, "ground_state": {"method": "r²SCAN", "program": "dft", "energy_above_hull_meV_per_atom": 29, "magnetic_order": "ferromagnetic", "kind_of_order_is_decided_in_this_method": false}, "notes_on_the_results": {"notes": ["With 2% less and more volume (steps of 0.02 in ln V), and the shape and atoms relaxed, in the same magnetic order, the pressure changes by +1.19 and −1.10 GPa, which is a bulk modulus of 57.1 GPa. Each 1% of volume changes a by 0.34%, b by 0.34% and c by 0.32%.", "The integral of the spin density's size, which is 0.28 μB per atom, changes by −0.14% when squeezed and by +0.15% when stretched, so d ln m/d ln V is 0.07. The net moment changes by +0.001 and −0.001 μB per formula unit.", "The remaining notes are on the crystal's structure and ground state.", "The magnetic order is undecided, since the lowest states are too close to rank with confidence."]}, "run_times": {"this_property": ["r²SCAN relaxation in a fixed cell, 6 runs (4 atoms, 1,760 k-points, spin-polarised): from 36 s (1 step) to 87 s (4 steps) on 16 vCPUs (AMD EPYC), summing to 5.4 min."]}}